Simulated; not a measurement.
{"material": "amorphous La₃₅Al₃₃Hf₃₂ oxide", "nominal_atomic_percent": {"Al": 12.41, "Hf": 12.03, "La": 13.16, "O": 62.41}, "how_its_cells_were_made": "The learned potential PET-MAD-S 1.6 cooled 6 melts of about 102 atoms (starting temperature 4000 to 4500 K) at 88 to 99 K/ps, with its pressure corrected to DFT's, to 45% of their starting temperature, and then to 300 K in a few ps. VASP, in r²SCAN+rVV10 without spin, then relaxed each glass's atoms and volume at 0 K. Springs kept the hot anions from pairing. So fast a quench leaves more disorder than a real glass has, and the composition may really crystallise or unmix.", "cells": 6, "density": {"method": "The volume that VASP's r²SCAN+rVV10 gave after the learned potential's quench.", "known_error": "It was 4% from the measured density (root mean square) in 45 oxide glasses and dense films.", "g_per_cm3": 6.49}, "thermal_conductivity": {"method": "Calculated by the harmonic theory of Allen and Feldman, in r²SCAN+rVV10 without spin, by our plane-wave PAW DFT code. That relaxed each cell's atoms again at its volume, to 0.003 eV/Å, and found its force constants by perturbation theory, at 500 eV and Γ. They were interpolated to 4×4×4 wavevectors, with the long-ranged forces of the Born charges. A mode's diffusivity sums its couplings to the others by the heat flux, and we gave that sum's delta function a Gaussian's standard deviation of 1.1 meV, which is four spacings of the lower half of the modes. The modes have Bose–Einstein statistics, and the structure is frozen at every temperature. Anharmonicity, the long free paths of sound waves, any electrons' heat and a film's interfaces are left out.", "known_error": "It usually reads low, and it failed its check on films. For about 55 bulk oxide glasses at room temperature, it gave a median 0.8 of the measured value, and 0.65 to 1.1 for eight in ten. About a quarter of those were measured as diffusivities, which we multiplied by our own heat capacities. For 19 oxide and nitride films the median was 0.8 too, but that range was 0.5 to 1.6, and it predicted the changes between one laboratory's films no better than assuming none. In–Zn and In–Ga–Zn oxides read 0.45 to 0.75, and no oxide of Hf or Zr could be checked. Other temperatures are nearly unchecked, and the cold values can be much lower still, as Si₃N₄'s was at 100 K.", "numerical_tests": "In tests on three to fourteen oxide cells each, other k-points, a higher cutoff or HSE06 moved the value at 300 K by under 2%. Twice the atoms moved Al₂O₃'s by 2%, and SiO₂'s by −1 ± 8%. VASP's force constants, with our own sum, agreed within 3% in two cells.", "cautions": ["Some of these results are doubtful; see the notes after them."], "at_300_k_w_per_m_k": 0.76, "its_standard_error_over_the_cells": 0.008, "by_cell_at_300_k_w_per_m_k": {"1": 0.752, "2": 0.74, "3": 0.752, "4": 0.752, "5": 0.772, "6": 0.793}, "thermal_diffusivity_at_300_k_mm2_per_s": 0.33, "by_temperature_w_per_m_k": {"100 K": 0.375, "150 K": 0.519, "200 K": 0.627, "250 K": 0.704, "300 K": 0.76, "400 K": 0.829, "500 K": 0.868, "600 K": 0.891}, "notes_on_the_results": {"cautions": ["In cell 1, some interpolated modes away from Γ are imaginary, and are left out."]}}, "minimum_thermal_conductivity": {"method": "Cahill and Pohl's formula, for comparison, with the speeds of sound from Voigt's averages of VASP's r²SCAN+rVV10 elastic constants. For those a learned potential proposed how the ions follow a strain.", "known_error": "For about 75 oxides and nitrides, the value at 300 K was a median 1.0 times the measured one, and 0.7 to 1.6 for eight in ten. Such cells' Young's moduli average about a fifth under the measured ones, so the speeds are probably a tenth low.", "longitudinal_and_transverse_speeds_km_per_s": [4.93, 2.58], "at_300_k_w_per_m_k": 0.89, "at_high_temperature_w_per_m_k": 0.99}, "thermodynamics": {"method": "Our harmonic sums over the same r²SCAN+rVV10 modes of our DFT code, at constant volume.", "known_error": "They weren't checked against measurements. They leave out anharmonicity, expansion, the glass transition and the configurational entropy.", "heat_capacity_j_per_g_k": {"100 K": 0.152, "150 K": 0.224, "200 K": 0.281, "250 K": 0.323, "300 K": 0.354, "400 K": 0.395, "500 K": 0.419, "600 K": 0.433}, "vibrational_entropy_at_300_k_j_per_k_and_mole_of_atoms": 20.4, "zero_point_energy_mev_per_atom": 68.5}, "vibrations": {"method": "Our sums over the same harmonic r²SCAN+rVV10 modes and Allen–Feldman diffusivities of our DFT code, with the cells pooled. A participation ratio is 1 where all atoms share a mode's energy equally.", "known_error": "They weren't checked against measurements. In four cells of various glasses, VASP's wavenumbers agreed within about 5 cm⁻¹ (root mean square). So small a cell describes the lowest band poorly, and overstates a localised mode's participation ratio.", "columns": ["per cent of the modes", "their mean diffusivity in mm²/s", "per cent of the conductivity at 300 K", "their mean participation ratio at Γ", "per cent of the infrared intensity at Γ, by the Born charges of every cell"], "by_wavenumber_per_cm": {"0 to 50": [2.0, 0.751, 6.1, 0.16, 0.3], "50 to 100": [8.8, 0.447, 15.5, 0.21, 1.3], "100 to 150": [9.8, 0.362, 13.8, 0.26, 2.9], "150 to 200": [8.9, 0.309, 10.5, 0.35, 4.9], "200 to 250": [7.7, 0.285, 8.0, 0.4, 7.0], "250 to 300": [7.5, 0.295, 7.8, 0.38, 9.2], "300 to 350": [7.3, 0.309, 7.5, 0.37, 9.5], "350 to 400": [7.2, 0.319, 7.1, 0.36, 11.2], "400 to 450": [6.4, 0.325, 6.0, 0.35, 8.8], "450 to 500": [6.2, 0.302, 5.0, 0.32, 8.5], "500 to 550": [5.4, 0.298, 3.9, 0.3, 6.6], "550 to 600": [4.4, 0.288, 2.8, 0.27, 6.0], "600 to 650": [3.8, 0.267, 2.0, 0.24, 5.0], "650 to 700": [3.6, 0.219, 1.4, 0.22, 5.1], "700 to 750": [3.4, 0.204, 1.1, 0.17, 4.7], "750 to 800": [3.5, 0.18, 0.9, 0.14, 4.2], "800 to 850": [2.2, 0.141, 0.4, 0.11, 2.4], "850 to 900": [1.4, 0.098, 0.2, 0.07, 1.9], "900 to 950": [0.5, 0.049, 0.0, 0.03, 0.7]}}, "dielectric_response": {"method": "Perturbation theory in r²SCAN+rVV10 by our DFT code, on a shifted 2×2×2 mesh, with the ions' part from the harmonic modes at Γ. One soft mode can dominate that part in a cell, so these are medians over every cell.", "known_error": "These weren't themselves checked against measurements. In 356 oxide cells both constants were a median 2% above those of a method in VASP, whose static constant erred by about 25% against measured oxides. That one was 1.6 to 1.8 times too high for five of nine films with much La or Zr, and only 0.4 to 0.6 of the four highest measured constants, those of Nb₂O₅, SrTa₂O₆, LaLuO₃ and a bismuth borate.", "electronic_dielectric_constant": 3.79, "static_dielectric_constant": 18.5, "mean_born_charges_e": {"Al": 2.81, "Hf": 4.64, "La": 4.11, "O": -2.32}}, "run_times": ["r²SCAN+rVV10 relaxation, perturbation theory with a field and Allen–Feldman sums in our DFT code, 6 runs (101 to 104 atoms): 652 to 936 s each on 16 vCPUs (AMD EPYC)."]}